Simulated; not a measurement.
{"formula": "C12H9ClN2O4S", "space_group": "Cc", "property": "effective masses", "method": {"name": "r²SCAN+rVV10 without spin–orbit coupling or phonons, as the bare bands' conductivity masses, averaged over each edge's carriers at 300 K", "program": "The DFT code and BoltzTraP2 26.3.1"}, "notes": ["A carrier's mass is the harmonic mean over directions.", "The distance to the next band is the least at one k-point, among the states within 0.1 eV of the edge.", "A density-of-states mass gives the effective density of states at 300 K, and can lie under the conductivity mass where a band isn't parabolic.", "Values are capped at 50 mₑ. A heavier mass is only rough, and the interpolation's noise can make it far too light.", "Coordinates of k are in the reciprocal axes of the conventional cell.", "The remaining notes are on the crystal's structure and ground state.", "In a crystal of molecules, the gap in r²SCAN+rVV10 was typically 35 to 45% narrower than by G₀W₀ in our tests."], "structure": {"cell": {"a": 4.984, "b": 12.88, "c": 19.222, "beta": 96.99}, "sites": [["C", "4a", 0, 0.0237, 0], ["C", "4a", 0.0129, 0.0391, 0.7583], ["C", "4a", 0.0449, 0.116, 0.966], ["C", "4a", 0.0923, 0.0437, 0.2198], ["C", "4a", 0.1324, 0.1359, 0.7515], ["C", "4a", 0.15, 0.0637, 0.4872], ["C", "4a", 0.2366, 0.1198, 0.9192], ["C", "4a", 0.2898, 0.0277, 0.176], ["C", "4a", 0.326, 0.1516, 0.7062], ["C", "4a", 0.3492, 0.0599, 0.4425], ["C", "4a", 0.3902, 0.0323, 0.908], ["C", "4a", 0.4071, 0.0685, 0.6679], ["H", "4a", 0.0409, 0.4639, 0.372], ["H", "4a", 0.0056, 0.1194, 0.2251], ["H", "4a", 0.0575, 0.4214, 0.1324], ["H", "4a", 0.3489, 0.4802, 0.5358], ["H", "4a", 0.3617, 0.4722, 0.2935], ["H", "4a", 0.414, 0.2272, 0.7004], ["H", "4a", 0.4646, 0.2282, 0.8724], ["H", "4a", 0.4693, 0.1279, 0.4344], ["H", "4a", 0.4307, 0.3152, 0.4759], ["O", "4a", 0.078, 0.3939, 0.6065], ["O", "4a", 0.1444, 0.334, 0.7833], ["O", "4a", 0.2582, 0.1992, 0.1411], ["O", "4a", 0.2927, 0.2788, 0.3266], ["N", "4a", 0.2705, 0.2141, 0.8819], ["N", "4a", 0.3811, 0.1173, 0.1384], ["S", "4a", 0.0639, 0.2359, 0.8096], ["Cl", "4a", 0.0848, 0.1793, 0.5282]], "relaxed_in": "r²SCAN+rVV10", "starting_structure": "a measured one from the Crystallography Open Database"}, "values": {"electron_mass_mₑ": 5.7, "electron_masses_by_direction_mₑ": {"along b": 3.5, "along a": 4.3, "normal to the ab plane": "over 50"}, "electron_density_of_states_mass_mₑ": 8.5, "effective_density_of_conduction_states_at_300_K_per_cm3": 6.3e+20, "conduction_bottom_at": "zone-boundary point k = (0.5, 0.5, −0.5)", "distance_to_the_next_conduction_band_eV": 0.0, "hole_mass_mₑ": 12, "hole_masses_by_direction_mₑ": {"at 5° from c": 9.0, "along b": 9.1, "at 5° from the normal to the bc plane": 34}, "hole_density_of_states_mass_mₑ": 8.6, "effective_density_of_valence_states_at_300_K_per_cm3": 6.3e+20, "valence_top_at": "Γ", "distance_to_the_next_valence_band_eV": 0.0}, "ground_state": {"method": "r²SCAN+rVV10", "program": "dft", "energy_above_hull_meV_per_atom": 394, "magnetic_order": "none"}, "notes_on_the_results": {"notes": ["Electrons, whose edge lies at the zone-boundary point k = (0.5, 0.5, −0.5): 3.46 mₑ along b, 4.28 along a and 750 normal to the ab plane, with a harmonic mean of 5.73. Their density-of-states mass, with all bands and valleys, is 8.53 mₑ. At the edge's own wavevector, the next band lies 0.12 eV higher. Among the states within 0.1 eV of the edge, that vertical distance falls to zero.", "The remaining notes are on the crystal's structure and ground state.", "Its volume ends 7% smaller than in the measured structure from which it began. The calculation leaves out thermal and zero-point expansion."], "on_the_method": {"known_error": "We have no test on crystals of molecules or on bands as narrow as its electrons' and holes', whose masses depend strongly on the functional, and whose real carriers often hop as small polarons."}}, "run_times": {"this_property": ["r²SCAN+rVV10 single point with band energies, 6 runs (58 atoms, 24 k-points): from 7 s (bands at 1 k-point) to 2.8 min (bands at 320 k-points) on 16 vCPUs, summing to 8.1 min.", "BoltzTraP2, band interpolation and Boltzmann transport (58 atoms, 6 bands, 326 irreducible k-points): 4 s on 4 vCPUs (AMD EPYC).", "Together these used 2.2 vCPU-hours."]}}